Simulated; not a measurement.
{"formula": "Zn2SnSiAs4", "space_group": "I-4", "property": "surface energy and band edges", "of": {"face": "(0 0 1)", "terminations": ["half a plane of ZnSn, with 2 As at 1.51 Å beneath it as cut", "half a plane of ZnSn, with 2 As at 1.51 Å beneath it as cut"]}, "method": {"name": "r²SCAN on a slab, with HSE06 for the band edges that are marked so", "program": "dft", "known_error": "In our tests on ten faces, ionisation energies were on average 0.4 eV off in HSE06 and 0.8 in r²SCAN, and up to 1.1 and 1.7 too low (MgO), and seven faces' affinities 0.3 and 0.4 eV off on average, and up to 0.9 and 1.2; the surface energy is untested."}, "notes": ["The band edges are the crystal's own, and leave out the face's states in the gap, which either side may hold.", "The cut leaves half of one plane on each side, and a face that ends in a whole plane can have very different values.", "The cut breaks 6.1 Sn–As (2.61 Å) and 6.1 Zn–As (2.45 Å) bonds per nm², for the two new faces together.", "The slab's two sides end in the same planes, but their atoms may lie differently, so its energy and stress are their means, and any pair of numbers has one for each.", "The slab is bare and stoichiometric. A learned potential (PET-OMat) chose its cut and starting positions, from which r²SCAN relaxed it, with its middle held. A reconstruction may have been missed.", "The values leave out spin–orbit coupling."], "caution": "Some of these results are doubtful; see the notes after them.", "structure": {"cell": {"a": 5.733, "c": 11.356}, "sites": [["Zn", "2a", 0, 0, 0], ["Zn", "2c", 0, 0.5, 0.25], ["Sn", "2b", 0, 0, 0.5], ["Si", "2d", 0, 0.5, 0.75], ["As", "8g", 0.2297, 0.2454, 0.8672]], "relaxed_in": "r²SCAN", "starting_structure": "a calculated one from the Open Quantum Materials Database", "slab": {"atoms": 64, "thickness_A": 22.7, "surface_cell": {"a": 5.73, "b": 11.47, "gamma": 90.0}}}, "values": {"mean_surface_energy_J_per_m2": 0.87, "ionisation_energy_eV": [4.52, 4.69], "electron_affinity_eV": [3.54, 3.71], "ionisation_energy_hse06_eV": [4.66, 4.84], "electron_affinity_hse06_eV": [3.29, 3.48], "empty_surface_states_below_conduction_bottom_eV": 0.2, "mean_tensile_surface_stress_averaged_over_directions_N_per_m": 1.5, "outer_atoms_move_out_from_slab_middle_A": [{"Zn": -1.18, "Sn": 0.23}, {"Zn": -1.01, "Sn": 0.15}]}, "ground_state": {"method": "r²SCAN", "program": "dft", "energy_above_hull_meV_per_atom": 7, "magnetic_order": "none"}, "notes_on_the_results": {"notes": ["Relaxing forms new As–As bonds of 2.51 Å.", "It moves Sn atoms by up to 2.4 Å, so the values are of a face that has rearranged, and may no longer end as it was cut.", "Another cut of this face gives 0.88 J/m², as the mean of its two sides.", "The remaining notes are on the crystal's structure and ground state.", "At its size, the gap in r²SCAN is typically 20 to 40% too narrow, by our tests, and can be under half the real one."]}, "run_times": {"this_property": ["The learned potential PET-OMat, first guess at the structure, which DFT may not use (8 atoms): 9 s on 4 vCPUs (AMD EPYC).", "The learned potential PET-OMat, screening and relaxations of candidate slabs, 3 runs (at most 128 atoms): from 51 s (1 face) to 6.3 min (14 faces) on 16 vCPUs, summing to 8.6 min.", "r²SCAN single point, 31 runs: from 13 s (24 atoms, 12 k-points, cell with vacuum) to 5.2 min (64 atoms, 48 k-points, cell with vacuum) on 16 vCPUs (AMD EPYC), summing to 39 min.", "r²SCAN single point, 3 runs: from 20 s (8 atoms, 225 k-points) to 37 s (24 atoms, 9 k-points, cell with vacuum) on 4 vCPUs (AMD EPYC), summing to 78 s.", "r²SCAN relaxation in a fixed cell, 12 runs (cell with vacuum): from 40 s (24 atoms, 16 k-points, 5 steps) to 6.7 min (64 atoms, 24 k-points, 9 steps) on 16 vCPUs (AMD EPYC), summing to 22 min.", "r²SCAN single point with band energies, 3 runs (cell with vacuum): from 90 s (40 atoms, 25 k-points, bands at 20 k-points) to 2.9 min (64 atoms, 15 k-points, bands at 22 k-points) on 16 vCPUs (AMD EPYC), summing to 7.2 min.", "r²SCAN single point with band energies, 2 runs (8 atoms, bands at 1 k-point): 7 s (75 k-points) and 9 s (5×5×5 k-mesh) on 4 vCPUs (AMD EPYC).", "HSE06 single point with band energies (8 atoms, 75 k-points, bands at 3 k-points): 29 s on 16 vCPUs (AMD EPYC).", "HSE06 single point, 5 runs (cell with vacuum): from 6.1 min (24 atoms, 9 k-points) to 67 min (48 atoms, 6 k-points) on 16 vCPUs (AMD EPYC), summing to 3.0 h.", "Together these used 69 vCPU-hours.", "These runs were for 6 cuts of its faces together."]}}